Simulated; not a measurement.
{"formula": "YMg3Ni2", "space_group": "C2/m", "property": "relaxed structure and formation energy", "method": {"name": "r²SCAN", "program": "dft", "known_error": "On alloys and other crystals with few anions or none in our tests, it missed measured formation enthalpies by 0.05 eV per atom and volumes by 1.5% on average. Its competing phases and elements may have used any of our builds. Put on one zero, their energies agreed within 0.13 meV per atom in nine of ten, but about one magnetic run in fifty ended in another state."}, "notes": ["A learned potential took the relaxation's first steps, and DFT finished it. No distortion of lower symmetry was looked for, except any that an order of spins or orbitals brings, so the crystal may be unstable against one.", "The hull is built from a list of measured and predicted phases of these elements, in the same method. Most of those were relaxed by a learned potential and then loosely by DFT, which in a few left the potential's cell as it was.", "In our tests the cohesive energies of 22 transition metals missed by 0.4 eV per atom on average, and a compound carries its elements' errors in proportion.", "The states at the Fermi level are averaged over about 0.1 eV.", "A label such as Mg1 counts that element's sites, in the structure's order.", "The formation energy is relative to hcp Y (ferromagnetic in r²SCAN, unlike the real metal; the moments lower that metal by about 40 meV per Y atom), hcp Mg and ferromagnetic fcc Ni.", "Our list of phases has no other structure of this formula, so none was compared."], "structure": {"cell": {"a": 14.724, "b": 3.766, "c": 10.355, "beta": 123.12}, "sites": [["Y", "4i", 0.15, 0, 0.2281], ["Mg", "4i", 0.1501, 0, 0.7383], ["Mg", "4i", 0.4157, 0, 0.5498], ["Mg", "4i", 0.4189, 0, 0.08], ["Ni", "4i", 0.2293, 0, 0.043], ["Ni", "4i", 0.2332, 0, 0.5516]], "relaxed_in": "r²SCAN", "before_relaxation": {"source": "a calculated one from the Alexandria database", "space_group": "C2/m", "cell": {"a": 14.559, "b": 3.885, "c": 10.362, "beta": 123.74}, "sites": [["Y", "4i", 0.1478, 0, 0.229], ["Mg", "4i", 0.1515, 0, 0.7401], ["Mg", "4i", 0.4161, 0, 0.5498], ["Mg", "4i", 0.4183, 0, 0.0745], ["Ni", "4i", 0.2283, 0, 0.0438], ["Ni", "4i", 0.2313, 0, 0.5513]]}}, "values": {"formation_energy_eV_per_atom": -0.135, "energy_above_hull_meV_per_atom": 76, "cohesive_energy_eV_per_atom": 3.23, "band_gap_eV": 0.0, "states_at_fermi_level_per_eV_per_atom": 0.53, "unenhanced_sommerfeld_coefficient_mJ_per_K2_per_mol_of_atoms": 1.26, "density_g_per_cm3": 3.86, "volume_Å3_per_atom": 20.04, "magnetic_order": "none", "dimensions_of_bonding": 3, "is_polar": false, "nearest_neighbours_Å": {"Ni–Ni": 2.3, "Mg–Ni": 2.6, "Y–Ni": 2.72}, "neighbours": {"Y": "4 Ni (2 at 2.72, 1 at 2.74 and 1 at 2.87 Å) and 9 Mg (4 at 3.35, 2 at 3.43 and 3 at 3.49 Å)", "Mg1": "4 Ni (1 at 2.70, 2 at 2.73 and 1 at 2.80 Å), 6 Mg (2 at 3.19, 2 at 3.20 and 2 at 3.45 Å) and 2 Y at 3.35 Å", "Mg2": "3 Ni (2 at 2.63 and 1 at 2.70 Å), 6 Mg at 3.17 to 3.45 Å and 3 Y at 3.49 Å", "Mg3": "3 Ni (1 at 2.60 and 2 at 2.63 Å), 3 Mg (2 at 3.19 and 1 at 3.23 Å) and 4 Y (2 at 3.35 and 2 at 3.43 Å)", "Ni1": "2 Ni at 2.30 Å (110° apart), 6 Mg at 2.60 to 2.73 Å and 1 Y at 2.74 Å", "Ni2": "2 Ni at 2.35 Å (107° apart), 4 Mg (2 at 2.63, 1 at 2.70 and 1 at 2.80 Å) and 3 Y (2 at 2.72 and 1 at 2.87 Å)"}, "shortest_distances_of_other_pairs_Å": {"Y–Y": 3.77}, "lowest_mixture_of_other_formulas": [{"formula": "YMg5Ni", "space_group": "Cmcm", "share_of_atoms": 0.556, "formation_energy_eV_per_atom": -0.127, "structure_is_by_analogy": true}, {"formula": "YMgNi4", "space_group": "F-43m", "share_of_atoms": 0.333, "formation_energy_eV_per_atom": -0.337, "structure_is_from": "the Materials Project"}, {"formula": "Y2Mg3Ni2", "space_group": "Cmmm", "share_of_atoms": 0.111, "formation_energy_eV_per_atom": -0.248, "structure_is_by_analogy": true}], "energy_above_that_mixture_meV_per_atom": 76}, "notes_on_the_results": {"notes": ["No lower state came from starting with parallel or opposed spins."]}, "run_times": {"relaxation_and_ground_state": ["The learned potential PET-OMat, first guess at the structure, which DFT may not use (12 atoms): 8 s on 4 vCPUs (AMD EPYC).", "r²SCAN single point, 3 runs (12 atoms): from 16 s (144 k-points, light settings) to 21 s (160 k-points, light settings) on 4 vCPUs (AMD EPYC), summing to 57 s.", "r²SCAN single point, 9 runs: from 7 s (12 atoms, 144 k-points, spin-polarised, light settings) to 25 s (24 atoms, 80 k-points, spin-polarised, light settings) on 16 vCPUs (AMD EPYC), summing to 2.1 min.", "r²SCAN relaxation (12 atoms, 180 k-points, 5 steps): 17 s on 16 vCPUs (AMD EPYC).", "r²SCAN single point with band energies (12 atoms, 225 k-points, bands at 270 k-points): 13 s on 16 vCPUs (AMD EPYC).", "Together these used 46 vCPU-minutes."]}}